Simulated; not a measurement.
{"formula": "NpV2O6", "space_group": "C2/m", "property": "Mössbauer parameters", "of": {"nucleus": "237Np"}, "method": {"name": "r²SCAN", "program": "dft", "known_error": "In our tests its isomer shifts missed 6 measured ones by 6 mm/s on average, of a range of 92."}, "notes": ["The parameters are for atoms at rest. They are calculated with harder PAW data than usual. Velocities are for the γ ray of 59.54 keV. They are calculated without the U, on the structure and in the magnetic order that r²SCAN+U gave. The coupling is eQVzz, for the ground level's tabulated quadrupole moment Q of +3886 mb (Stone, IAEA, INDC(NDS)-0833, 2021).", "The isomer shift is against NpAl₂, from the density at the nucleus by a straight line that is fitted to the measured shifts of 6 sites. So few sites, of which only one is in a metal, make the known error itself unsure. The one of Np(VI) was missed by 16 mm/s when it was left out of the fit. We haven't compared this nucleus's calculated couplings with measured ones.", "Spin–orbit coupling is left out, which can move the gradients at and beside Np. In our tests it moved some heavy elements' by next to nothing, and Bi's in Bi₂Se₃ by over half.", "The gradients are those of the magnetic state, whose order, uneven filling of the orbitals or slight distortion can give a site a gradient or an asymmetry that the structure's symmetry forbids.", "The remaining notes are on the crystal's structure and ground state.", "The ground state's moments on neptunium are the spins alone, without the orbital moments that spin–orbit coupling brings. The real moments on neptunium, and their order, may be quite different, or they may vanish.", "In our tests on oxides, the gap in r²SCAN with a U missed measured ones by 0.5 eV on average, and was about as often too wide as too narrow.", "r²SCAN+U can choose the wrong magnetic order, or give one to a crystal that really has none.", "With a U, an order of the d orbitals can distort a crystal far more than it really does."], "caution": "The crystal's structure or ground state is in some doubt; see the notes after the results.", "values": {"sites": {"Np": {"isomer_shift_mm_per_s": -7, "quadrupole_coupling_mm_per_s": null}}}, "structure": {"cell": {"a": 4.918, "b": 8.909, "c": 4.833, "beta": 91.1}, "sites": [["Np", "2a", 0, 0, 0], ["V", "4h", 0, 0.338, 0.5], ["O", "4i", 0.3597, 0, 0.7206], ["O", "8j", 0.188, 0.1787, 0.2813]], "relaxed_in": "r²SCAN+U (U = 1 eV on Np and 1 eV on V)", "starting_structure": "a guess, made by putting other elements into another crystal's structure, and relaxing or resizing it with learned potentials"}, "ground_state": {"method": "r²SCAN+U", "program": "dft", "energy_above_hull_meV_per_atom": 13, "magnetic_order": "ferromagnetic", "kind_of_order_is_decided_in_this_method": false}, "notes_on_the_results": {"notes": ["At Np the calculation gives a quadrupole coupling eQVzz of −28.82 mm/s, from Vzz = −14.7 at 37° to its shortest bond (to O) and η = 0.07, with Vzz in 10²¹ V/m².", "No quadrupole coupling is given as a value, since the f shell may be partly filled, and this calculation can't be relied on for which of its orbitals are filled.", "No hyperfine field is given, since at Np it usually comes mostly from the 5f electrons' orbital moment, which needs spin–orbit coupling.", "The remaining notes are on the crystal's structure and ground state.", "The crystal's relaxation began in space group P-31m with 9 atoms in the primitive cell, and didn't keep that symmetry.", "The magnetic order is undecided, since an order that lay near or below parallel spins in rougher runs has no final run on this structure.", "The electrons with a U may settle in several states, and this is the lowest that a search found in this cell."]}, "run_times": {"this_property": ["r²SCAN single point (18 atoms, 45 k-points, spin-polarised): 63 s on 4 vCPUs (Intel Xeon).", "r²SCAN single point (18 atoms, 180 k-points, spin-polarised): 36 s on 16 vCPUs (Intel Xeon).", "r²SCAN single point with electric field gradients (18 atoms, 180 k-points, spin-polarised, 800 eV cutoff): 58 s on 16 vCPUs (AMD EPYC).", "Together these used 29 vCPU-minutes."]}}